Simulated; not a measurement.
{"formula": "WS2", "space_group": "P6_3/mmc", "property": "orbital make-up of the electronic states", "method": {"name": "r²SCAN+rVV10, with Löwdin's projections of the states", "program": "our DFT code", "known_error": "In our tests on 61 crystals, our DFT code and VASP agreed within 0.05 eV on a centre and 1 point on a share nine times in ten, but another choice of orbitals often changes a share by 10 to 60% of itself, and typically moves a centre by 0.1 eV, or by 0.3 for an early metal's d and 0.7 for a metal's p."}, "notes": ["Our DFT code projects the states on free atoms' orbitals, made orthogonal by Löwdin's method, and our own script averages over energy, so counts and shares are approximate.", "A shell's centre is the mean energy of the middle 80% of its filled states, over all its element's atoms, and its marks are the means around their 10% and 90% points. Its count includes its share of the bonds, so a formally empty shell has one too.", "Energies are from the valence-band top, and states are counted down to −17 eV. A shell may have gaps between its marks, so its centre is a mean and needn't be a level. Weight in a distant band can pull a mark far out, and the centre too.", "The shares of the highest filled and the lowest empty state are means over any states that are degenerate with them. Those within 0.3 eV can differ, since a flatter band nearby can outweigh that state.", "The rest of the states lies in shells that aren't named, such as most elements' outer s, or in no orbital, as between the atoms. Most metals' empty p shells aren't projected on, so their neighbours' counts and shares take in part of that weight.", "These states are calculated without spin–orbit coupling, which would split W 5d.", "The remaining notes are on the crystal's structure and ground state.", "A crystal with this formula and space group has been made, but this one began from another, predicted structure, and needn't have the same arrangement of atoms.", "The gap in r²SCAN+rVV10 is typically 20 to 30% too narrow, by our tests."], "values": {"filled_shells": {"W 5d": {"electrons_per_atom": 4.9, "centre_eV": -3.98, "lower_mark_eV": null, "upper_mark_eV": -1.3}, "S 3p": {"electrons_per_atom": 4.3, "centre_eV": -4.24, "lower_mark_eV": -6.8, "upper_mark_eV": -2.0}}, "shares_within_0.3_eV_of_the_valence_band_top_percent": {"W 5d": 60, "S 3p": 33, "the rest": 7}, "shares_within_0.3_eV_of_the_conduction_band_bottom_percent": {"W 5d": 60, "S 3p": 30, "the rest": 10}, "shares_of_the_highest_filled_state_percent": {"W 5d": 61, "S 3p": 32, "the rest": 7}, "shares_of_the_lowest_empty_state_percent": {"W 5d": 52, "S 3p": 39, "the rest": 9}}, "structure": {"cell": {"a": 3.173, "c": 12.623}, "sites": [["W", "2b", 0, 0, 0.25], ["S", "4f", "1/3", "2/3", 0.1263]], "relaxed_in": "r²SCAN+rVV10", "starting_structure": "a calculated one from the Open Quantum Materials Database"}, "ground_state": {"method": "r²SCAN+rVV10", "program": "our DFT code", "energy_above_hull_meV_per_atom": 6, "magnetic_order": "none"}, "notes_on_the_results": {"notes": ["Part of W 5d lies far down, among the s bands, which pull its lower mark down to −9.7 eV, so that isn't given as a value.", "The remaining notes are on the crystal's structure and ground state.", "The crystal lies 6 meV per atom above another structure of this formula, a measured one (COD 9012191) in space group P6_3/mmc too but with its atoms arranged differently."]}, "run_times": {"this_property": ["Our DFT code, r²SCAN+rVV10 single point with density of states (6 atoms, 243 k-points, 2,000-point k-mesh for the density of states): 6 s on 16 vCPUs (AMD EPYC)."]}}